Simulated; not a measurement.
{"formula": "V2Ir5Pd", "space_group": "Amm2", "property": "orbital make-up of the electronic states", "method": {"name": "r²SCAN, with Löwdin's projections of the states", "program": "our DFT code", "known_error": "In our tests on 61 crystals, our DFT code and VASP agreed within 0.05 eV on a centre and 1 point on a share nine times in ten, but another choice of orbitals often changes a share by 10 to 60% of itself, and typically moves a centre by 0.1 eV, or by 0.3 for an early metal's d and 0.7 for a metal's p."}, "notes": ["Our DFT code projects the states on free atoms' orbitals, made orthogonal by Löwdin's method, and our own script averages over energy, so counts and shares are approximate.", "A shell's centre is the mean energy of the middle 80% of its filled states, over all its element's atoms, and its marks are the means around their 10% and 90% points. Its count includes its share of the bonds, so a formally empty shell has one too.", "Energies are from the Fermi level, and states are counted down to −12 eV, or −17 for V 3d. A shell may have gaps between its marks, so its centre is a mean and needn't be a level. Weight in a distant band can pull a mark far out, and the centre too.", "Densities of states are of both spins, and are converged to about 5%, except beside narrow peaks and in dips. Those at the Fermi level are averaged over about 0.1 eV, so beside a steep edge they take in its tail.", "The rest of the states lies in shells that aren't named, such as most elements' outer s, or in no orbital, as between the atoms. Most metals' empty p shells aren't projected on, so their neighbours' counts and shares take in part of that weight.", "These states are calculated without spin–orbit coupling, which would split Ir 5d."], "structure": {"cell": {"a": 4.33, "b": 5.453, "c": 9.38}, "sites": [["V", "2a", 0, 0, 0], ["V", "2b", 0.5, 0, 0.3244], ["Ir", "2a", 0, 0, 0.4939], ["Ir", "4d", 0, 0.2489, 0.2448], ["Ir", "4e", 0.5, 0.2494, 0.077], ["Pd", "2b", 0.5, 0, 0.83]], "relaxed_in": "r²SCAN", "starting_structure": "a calculated one from the Open Quantum Materials Database"}, "values": {"filled_shells": {"V 3d": {"electrons_per_atom": 3.8, "centre_eV": -2.56, "lower_mark_eV": -5.9, "upper_mark_eV": -0.7}, "Ir 5d": {"electrons_per_atom": 7.9, "centre_eV": -3.8, "lower_mark_eV": -6.4, "upper_mark_eV": -1.1}, "Pd 4d": {"electrons_per_atom": 9.1, "centre_eV": -4.31, "lower_mark_eV": -6.4, "upper_mark_eV": -1.8}}, "states_at_the_fermi_level_per_eV_per_atom": 0.51, "mean_states_per_eV_per_atom_in_ranges_from_the_fermi_level": {"−1.5 to 0 eV": 0.83, "−0.3 to 0 eV": 0.48, "0 to 0.3 eV": 0.61, "0 to 1.5 eV": 1.15}, "shares_at_the_fermi_level_percent": {"Ir 5d": 56, "V 3d": 27, "Pd 4d": 9, "the rest": 9}, "states_at_the_fermi_level_per_eV_per_atom_of_its_element": {"V 3d": 0.54, "Ir 5d": 0.45, "Pd 4d": 0.38}}, "ground_state": {"method": "r²SCAN", "program": "our DFT code", "energy_above_hull_meV_per_atom": 56, "magnetic_order": "none"}, "notes_on_the_results": {"notes": ["Within 1.5 eV of the Fermi level the density of states, per eV and atom and averaged over about 0.1 eV, is highest (1.54) at +0.75 eV. Within 1.5 eV of the Fermi level it is lowest (0.48) at −0.20 eV."]}, "run_times": {"this_property": ["Our DFT code, r²SCAN single point with density of states (8 atoms, 8×8×8 k-mesh, 2,940-point k-mesh for the density of states): 32 s on 16 vCPUs (AMD EPYC)."]}}